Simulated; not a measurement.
{"formula": "C20H18N2O2S2", "space_group": "P-1", "property": "electric field gradients and quadrupole couplings", "method": {"name": "r²SCAN+rVV10", "program": "dft", "known_error": "In our tests on 74 crystals, 83 quadrupole couplings of various elements lay typically 10% from the measured ones, and within 25% four times in five, though small ones can be far off."}, "notes": ["The gradients are for atoms at rest. Vzz is the tensor's principal value of largest size. A coupling is the size of eQVzz/h, for the isotope's tabulated quadrupole moment Q (Stone, IAEA, INDC(NDS)-0833, 2021). A site's number counts its element's sites in the structure's order.", "Our tests had no ²H, and no ¹⁴N in a molecule. Where water or a CH₃, NH₃ or NH₄ group turns, a measured coupling is an average, and can be far smaller."], "caution": "Some of these results are doubtful; see the notes after them.", "structure": {"cell": {"a": 3.771, "b": 9.304, "c": 11.843, "alpha": 94.24, "beta": 97.56, "gamma": 96.13}, "sites": [["C", "2i", 0.0056, 0.4069, 0.3556], ["C", "2i", 0.0324, 0.2858, 0.282], ["C", "2i", 0.03, 0.9149, 0.594], ["C", "2i", 0.1118, 0.5452, 0.327], ["C", "2i", 0.1642, 0.3033, 0.1774], ["C", "2i", 0.195, 0.1436, 0.5029], ["C", "2i", 0.2427, 0.0638, 0.6002], ["C", "2i", 0.2419, 0.5632, 0.224], ["C", "2i", 0.2633, 0.4436, 0.149], ["C", "2i", 0.3552, 0.2146, 0.9674], ["H", "2i", 0.0853, 0.6403, 0.3825], ["H", "2i", 0.1115, 0.609, 0.5668], ["H", "2i", 0.1548, 0.2734, 0.9216], ["H", "2i", 0.2567, 0.9206, 0.7549], ["H", "2i", 0.3496, 0.2493, 0.5072], ["H", "2i", 0.332, 0.6717, 0.2045], ["H", "2i", 0.3675, 0.4594, 0.0694], ["H", "2i", 0.3966, 0.1205, 0.9123], ["H", "2i", 0.3895, 0.7163, 0.0094], ["O", "2i", 0.4503, 0.1062, 0.6892], ["N", "2i", 0.0873, 0.8548, 0.693], ["S", "2i", 0.2048, 0.1445, 0.0924]], "relaxed_in": "r²SCAN+rVV10", "starting_structure": "a measured one from the Crystallography Open Database"}, "values": {"sites": {"C1": {"Vzz_1e21_V_per_m2": 2.56, "asymmetry": 0.31}, "C2": {"Vzz_1e21_V_per_m2": -2.3, "asymmetry": 0.44}, "C3": {"Vzz_1e21_V_per_m2": -3.13, "asymmetry": 1.0}, "C4": {"Vzz_1e21_V_per_m2": 2.78, "asymmetry": 0.12}, "C5": {"Vzz_1e21_V_per_m2": -2.28, "asymmetry": 0.28}, "C6": {"Vzz_1e21_V_per_m2": 0.49, "asymmetry": 0.27}, "C7": {"Vzz_1e21_V_per_m2": 3.8, "asymmetry": 0.41}, "C8": {"Vzz_1e21_V_per_m2": 3.19, "asymmetry": 0.08}, "C9": {"Vzz_1e21_V_per_m2": 2.22, "asymmetry": 0.34}, "C10": {"Vzz_1e21_V_per_m2": 2.69, "asymmetry": 0.09}, "H1": {"Vzz_1e21_V_per_m2": 2.88, "asymmetry": 0.06, "isotope": "2H", "quadrupole_coupling_size_MHz": 0.199, "highest_NQR_line_MHz": 0.152}, "H2": {"Vzz_1e21_V_per_m2": 2.91, "asymmetry": 0.07, "isotope": "2H", "quadrupole_coupling_size_MHz": 0.201, "highest_NQR_line_MHz": 0.154}, "H3": {"Vzz_1e21_V_per_m2": 2.78, "asymmetry": 0.03, "isotope": "2H", "quadrupole_coupling_size_MHz": 0.192, "highest_NQR_line_MHz": 0.146}, "H4": {"Vzz_1e21_V_per_m2": 3.16, "asymmetry": 0.16, "isotope": "2H", "quadrupole_coupling_size_MHz": 0.219, "highest_NQR_line_MHz": 0.173}, "H5": {"Vzz_1e21_V_per_m2": 2.92, "asymmetry": 0.09, "isotope": "2H", "quadrupole_coupling_size_MHz": 0.202, "highest_NQR_line_MHz": 0.156}, "H6": {"Vzz_1e21_V_per_m2": 2.85, "asymmetry": 0.05, "isotope": "2H", "quadrupole_coupling_size_MHz": 0.197, "highest_NQR_line_MHz": 0.15}, "H7": {"Vzz_1e21_V_per_m2": 2.96, "asymmetry": 0.09, "isotope": "2H", "quadrupole_coupling_size_MHz": 0.205, "highest_NQR_line_MHz": 0.158}, "H8": {"Vzz_1e21_V_per_m2": 2.77, "asymmetry": 0.04, "isotope": "2H", "quadrupole_coupling_size_MHz": 0.192, "highest_NQR_line_MHz": 0.145}, "H9": {"Vzz_1e21_V_per_m2": 2.8, "asymmetry": 0.03, "isotope": "2H", "quadrupole_coupling_size_MHz": 0.194, "highest_NQR_line_MHz": 0.146}, "O": {"Vzz_1e21_V_per_m2": -15.8, "asymmetry": 0.04, "isotope": "17O", "quadrupole_coupling_size_MHz": 9.75, "highest_NQR_line_MHz": 2.92}, "N": {"Vzz_1e21_V_per_m2": -6.65, "asymmetry": 0.43, "Vzz_axis": "at 90° to the line to its nearest atom, an H", "isotope": "14N", "quadrupole_coupling_size_MHz": 3.29, "highest_NQR_line_MHz": 2.82}, "S": {"Vzz_1e21_V_per_m2": -22.7, "asymmetry": 0.79, "isotope": "33S", "quadrupole_coupling_size_MHz": 38.1, "highest_NQR_line_MHz": 21.0}}}, "ground_state": {"method": "r²SCAN+rVV10", "program": "dft", "energy_above_hull_meV_per_atom": 196, "magnetic_order": "none"}, "notes_on_the_results": {"notes": ["By Löwdin's projections, N's p orbital along the axis of Vzz holds 1.56 electrons, and the two across it 1.24 each on average. These counts move charge from anions to cations, so they compare only between sites with like neighbours, and to about 0.03 electron. In our tests such counts followed large changes of a gradient, but not always those of about 10%.", "Where the asymmetry is near 1, Vzz's sign and axis say little.", "The remaining notes are on the crystal's structure and ground state.", "In our tests on crystals of molecules, so narrow a gap in r²SCAN+rVV10 was typically 25 to 40% narrower than HSE06's, which may itself be too narrow."]}, "run_times": {"this_property": ["r²SCAN+rVV10 single point with electric field gradients (44 atoms, 108 k-points): 18 s on 16 vCPUs (AMD EPYC).", "r²SCAN+rVV10 single point (44 atoms, 108 k-points): 27 s on 16 vCPUs (AMD EPYC).", "Together these used 12 vCPU-minutes."]}}